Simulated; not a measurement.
{"material": "amorphous Si₆₉Y₃₁ oxynitride with 50% N", "nominal_atomic_percent": {"N": 29.81, "O": 29.81, "Si": 27.87, "Y": 12.52}, "how_its_cells_were_made": "The learned potential PET-MAD-S 1.6 cooled 6 melts of about 104 atoms (starting temperature 3900 to 4300 K) at 86 to 94 K/ps, with its pressure corrected to DFT's, to 45% of their starting temperature, and then to 300 K in a few ps. VASP, in r²SCAN+rVV10 without spin, then relaxed each glass's atoms and volume at 0 K. Springs kept the hot anions from pairing. So fast a quench leaves more disorder than a real glass has, and the composition may really crystallise or unmix.", "cell": "Number 3 of 6. One cell's values scatter about the glass's.", "atoms_in_the_cell": {"N": 31, "O": 31, "Si": 29, "Y": 13}, "structure": {"method": "A learned potential's quench, last relaxed in r²SCAN+rVV10 by our DFT code.", "cubic_cell_side_angstrom": 11.007, "positions_angstrom": {"N": [[10.42, 5.49, 9.04], [5.98, 6.55, 5.3], [6.1, 6.48, 0.3], [4.29, 7.52, 7.46], [4.49, 1.35, 0.73], [0.03, 7.94, 10.1], [3.49, 6.03, 1.36], [1.16, 4.01, 7.61], [1.34, 1.45, 1.75], [9.21, 6.34, 0.68], [5.02, 1.14, 6.13], [1.07, 2.09, 5.53], [0.66, 8.16, 4.31], [6.81, 9.66, 9.34], [9.89, 4.06, 6.22], [2.35, 3.72, 2.53], [4.88, 3.79, 0.64], [5.85, 9.37, 5.84], [8.07, 8.35, 4.39], [8.68, 0.7, 9.55], [1.01, 7.28, 1.81], [4.34, 5.57, 9.64], [10.58, 1.53, 7.58], [10.52, 5.58, 3.55], [8.25, 7.21, 9.6], [4.46, 2.66, 9.04], [5.33, 1.88, 3.28], [2.78, 8.15, 10.64], [1.98, 6.54, 8.42], [1.66, 9.26, 8.31], [0.37, 10.26, 5.65]], "O": [[7.17, 5.63, 3.39], [0.16, 6.75, 6.67], [3.7, 3.06, 5.06], [9.2, 9.11, 7.84], [9.08, 9.53, 10.78], [2.05, 0.7, 7.44], [7.52, 8.34, 1.33], [2.31, 3.03, 10.77], [6.55, 4.34, 8.35], [2.66, 0.18, 9.92], [3.22, 9.87, 5.66], [7.13, 10.85, 0.87], [2.29, 6.09, 3.89], [0.09, 3.76, 0.77], [7.7, 1.7, 7.23], [0.32, 10.45, 0.54], [8.91, 3.58, 3.83], [8.65, 6.01, 5.46], [9.61, 1.41, 1.81], [7.15, 2.82, 1.61], [4.62, 4.96, 3.44], [4.29, 10.44, 7.94], [6.2, 3.69, 5.15], [9.11, 3.23, 8.89], [2.18, 10.45, 3.28], [10.67, 10.34, 2.94], [6.12, 9.76, 3.12], [4.96, 9.31, 0.82], [7.82, 0.01, 4.67], [4.05, 4.76, 7.38], [7.04, 7.6, 7.44]], "Si": [[8.94, 1.73, 8.24], [1.5, 3.06, 1.27], [0.86, 9.84, 4.03], [0.61, 5.66, 7.81], [7.53, 6.8, 4.52], [5.68, 7.74, 6.49], [10.95, 0.53, 1.73], [3.14, 5.14, 2.84], [6.38, 9.54, 1.56], [7.88, 10.54, 10.43], [4.8, 5.44, 0.34], [9.63, 4.76, 4.73], [5.18, 2.36, 4.88], [3.96, 2.62, 10.72], [0.8, 6.69, 3.42], [5.52, 2.46, 1.66], [4.58, 10.49, 6.2], [2.69, 10.58, 8.46], [2.38, 7.18, 0.93], [7.86, 8.52, 8.55], [7.66, 7.0, 0.29], [9.87, 6.72, 10.07], [6.99, 9.67, 4.53], [1.58, 7.96, 9.42], [0.11, 3.05, 6.59], [5.04, 4.24, 8.72], [5.88, 5.1, 4.37], [0.67, 0.69, 6.44], [3.62, 6.15, 8.19]], "Y": [[9.86, 8.38, 5.81], [2.54, 1.76, 3.69], [5.07, 8.15, 9.94], [10.6, 10.2, 9.39], [7.97, 1.62, 3.28], [2.98, 10.65, 0.97], [9.21, 4.35, 1.82], [8.43, 5.04, 7.74], [2.11, 8.16, 6.29], [0.13, 3.38, 9.61], [6.06, 0.98, 8.31], [10.16, 8.56, 1.4], [3.03, 2.75, 7.03]]}}, "density": {"method": "The volume that VASP's r²SCAN+rVV10 gave after the learned potential's quench.", "known_error": "It was 4% from the measured density (root mean square) in 45 oxide glasses and dense films.", "g_per_cm3": 3.61}, "thermal_conductivity": {"method": "Calculated by the harmonic theory of Allen and Feldman, in r²SCAN+rVV10 without spin, by our plane-wave PAW DFT code. That relaxed the cell's atoms again at its volume, to 0.003 eV/Å, and found its force constants by perturbation theory, at 500 eV and Γ. They were interpolated to 4×4×4 wavevectors, with the long-ranged forces of the Born charges. A mode's diffusivity sums its couplings to the others by the heat flux, and we gave that sum's delta function a Gaussian's standard deviation of 1.4 meV, which is four spacings of the lower half of the modes. The modes have Bose–Einstein statistics, and the structure is frozen at every temperature. Anharmonicity, the long free paths of sound waves, any electrons' heat and a film's interfaces are left out.", "known_error": "It usually reads low, and it failed its check on films. For about 55 bulk oxide glasses at room temperature, it gave a median 0.8 of the measured value, and 0.65 to 1.1 for eight in ten. About a quarter of those were measured as diffusivities, which we multiplied by our own heat capacities. For 19 oxide and nitride films the median was 0.8 too, but that range was 0.5 to 1.6, and it predicted the changes between one laboratory's films no better than assuming none. In–Zn and In–Ga–Zn oxides read 0.45 to 0.75, and no oxide of Hf or Zr could be checked. Other temperatures are nearly unchecked, and the cold values can be much lower still, as Si₃N₄'s was at 100 K.", "at_300_k_w_per_m_k": 0.856, "along_x_y_and_z_at_300_k_w_per_m_k": [0.853, 0.919, 0.795], "by_temperature_w_per_m_k": {"100 K": 0.391, "150 K": 0.564, "200 K": 0.692, "250 K": 0.786, "300 K": 0.856, "400 K": 0.95, "500 K": 1.01, "600 K": 1.04}}, "dielectric_response": {"method": "Perturbation theory in r²SCAN+rVV10 by our DFT code, on a shifted 2×2×2 mesh, with the ions' part from the harmonic modes at Γ. One soft mode can dominate that part in a cell.", "known_error": "These weren't themselves checked against measurements. In 356 oxide cells both constants were a median 2% above those of a method in VASP, whose static constant erred by about 25% against measured oxides. That one was 1.6 to 1.8 times too high for five of nine films with much La or Zr, and only 0.4 to 0.6 of the four highest measured constants, those of Nb₂O₅, SrTa₂O₆, LaLuO₃ and a bismuth borate.", "electronic_dielectric_constant": 3.68, "static_dielectric_constant": 11.1, "mean_born_charges_e": {"N": -2.43, "O": -2.06, "Si": 3.16, "Y": 3.66}}, "run_times": ["r²SCAN+rVV10 relaxation, perturbation theory with a field and Allen–Feldman sums in our DFT code (104 atoms): 494 s on 16 vCPUs (AMD EPYC)."]}